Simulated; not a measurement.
{"formula": "Ti7TaC8", "space_group": "Fm-3m", "property": "plasma frequency and Fermi velocity", "method": {"name": "r²SCAN", "program": "The DFT code and BoltzTraP2 26.3.1", "known_error": "In our tests on 28 metals, its plasma frequencies missed the measured ones by 13% in the median and were mostly too high, most of all in the magnets Fe and FeSn, at 1.7 and 2.6 times the measured."}, "notes": ["BoltzTraP2 interpolated the bands from 120 irreducible k-points. The sums over the Fermi surface are at 300 K, without spin–orbit coupling. The plasma frequency is Drude's, unscreened. All electrons are taken to have one mean free path λ, which isn't calculated. Correlations that make electrons heavier are left out."], "structure": {"cell": {"a": 8.693}, "sites": [["Ti", "4a", 0, 0, 0], ["Ti", "24d", 0, 0.25, 0.25], ["Ta", "4b", 0.5, 0.5, 0.5], ["C", "8c", 0.25, 0.25, 0.25], ["C", "24e", 0.2489, 0, 0]], "relaxed_in": "r²SCAN", "starting_structure": "an ordered model of a disordered alloy, made by putting other elements into a structure from the Materials Project or the Crystallography Open Database and relaxing it with the learned potential PET-OMat"}, "values": {"plasma_frequency_eV": 4.5, "rms_fermi_velocity_1e5_m_per_s": 6.97, "resistivity_times_mean_free_path_1e-16_ohm_m2": 17.2}, "ground_state": {"method": "r²SCAN", "program": "dft", "energy_above_hull_meV_per_atom": 0, "magnetic_order": "none"}, "run_times": {"this_property": ["r²SCAN single point with band energies, 2 runs (16 atoms, 7×7×7 k-mesh): 11 s (bands at 22 k-points) and 13 s (bands at 56 k-points) on 4 vCPUs (AMD EPYC).", "r²SCAN single point with band energies, 3 runs (16 atoms, 7×7×7 k-mesh): from 8 s to 9 s (both of those: bands at 320 k-points) on 16 vCPUs (AMD EPYC), summing to 26 s.", "BoltzTraP2, band interpolation and Boltzmann transport, 3 runs (16 atoms, 7 bands): from 8 s (120 irreducible k-points) to 9 s (56 irreducible k-points) on 4 vCPUs (Intel Xeon), summing to 26 s.", "Together these used 10 vCPU-minutes."]}}